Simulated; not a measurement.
{"formula": "Li4CrGeO6", "space_group": "C2", "property": "refractive index and optical absorption", "method": {"name": "r²SCAN+U by independent particles, moved to HSE06's gap, without excitons, local fields, phonons or spin–orbit coupling", "program": "dft", "known_error": "We have no test on magnets, and in our tests on 54 other crystals with direct gaps over 1.2 eV, it missed the refractive index measured below the gap by 3% on average."}, "notes": ["The onsets share the error of HSE06's gap. In our tests on 44 magnetic insulators of 3d metals, HSE06 missed the measured gap, mostly an edge of absorption, by 0.7 eV on average, and was usually too wide.", "Coordinates of k are in the reciprocal axes of the conventional cell.", "The remaining notes are on the crystal's structure and ground state.", "r²SCAN+U can choose the wrong magnetic order, or give one to a crystal that really has none."], "caution": "Some of these results are doubtful; see the notes after them.", "structure": {"cell": {"a": 5, "b": 8.515, "c": 5.052, "beta": 110.17}, "sites": [["Li", "2a", 0, 0, 0], ["Li", "2a", 0, 0.3174, 0], ["Li", "2a", 0, 0.6722, 0], ["Li", "2b", 0, 0.168, 0.5], ["Cr", "2b", 0, 0.837, 0.5], ["Ge", "2b", 0, 0.4955, 0.5], ["O", "4c", 0.2141, 0.6604, 0.7248], ["O", "4c", 0.2441, 0.4804, 0.2769], ["O", "4c", 0.2495, 0.3438, 0.7259]], "relaxed_in": "r²SCAN+U (U = 1 eV on Cr)", "starting_structure": "a calculated one from the Open Quantum Materials Database"}, "values": {"refractive_index_at_long_wavelengths": 1.99, "electronic_permittivity": 3.96, "refractive_index_at_589_nm": 2.08, "refractive_index_at_589_nm_by_polarisation": {"at 7° from c": 1.92, "nearly perpendicular to the bc plane": 2.14, "along b": 2.16}, "birefringence_at_long_wavelengths": 0.168, "birefringence_at_589_nm": 0.232, "abbe_number": null, "onset_of_direct_absorption_at_1_per_μm_eV": 2.57, "onset_above_band_gap_eV": 0.1, "onset_of_direct_absorption_at_10_per_μm_eV": 2.93, "direct_absorption_at_589_nm_per_μm": 0, "efficiency_of_an_ideal_solar_cell_0.5_μm_thick_by_direct_absorption_percent": 10.5}, "ground_state": {"method": "r²SCAN+U", "program": "dft", "energy_above_hull_meV_per_atom": 18, "magnetic_order": "ferromagnetic", "kind_of_order_is_decided_in_this_method": false}, "notes_on_the_results": {"notes": ["Every transition is moved up by 1.62 eV, which makes the least direct gap 2.46 eV, as in HSE06. That is also its band gap.", "The transition across r²SCAN+U's least direct gap, at the zone-boundary point k = (0, 1, 0), is weak: its Kane energy 2|p|²/m is 0.02 eV, as a mean over polarisations. No transition at that point up to 3.0 eV higher has a mean Kane energy of 1 eV.", "Some polarisation reaches 1 per μm at 2.49 eV, and at 2.85 eV all of them do, a spread of 0.36 eV. The first polarisation lies nearly perpendicular to the bc plane and the last nearly perpendicular to the ab plane, 72° apart.", "Up to 9 eV, the mean ε₂, smoothed by 0.1 eV, has 7 peaks, of which the lowest in energy and the most prominent are 1.3 at 3.0 eV, 1.3 at 3.8 eV, 4.2 at 7.0 eV and 4.8 at 7.8 eV.", "The mean index rises by 0.1432 from 656 to 486 nm, for an Abbe number of 7.5, which doesn't count, since the crystal absorbs at or near those wavelengths.", "Sunlight (AM1.5G) offers 6.6 mA/cm² above the band gap of 2.46 eV, of which a film 500 nm thick on a mirror, with no reflection at its front, absorbs 5.3. With only the radiative loss of a perfect absorber with that gap, a film's efficiency would be 10.5%. That is as uncertain as the absorption near the edge.", "The shift exceeds the gap that it corrects, so the strength of the absorption near the edge is uncertain. Where that absorption is strong, the index is uncertain too, even at long wavelengths. In a magnet one shift for all transitions is crude, and those within an ion's own shell, which colour many such crystals, are missing.", "The remaining notes are on the crystal's structure and ground state.", "The magnetic order is undecided, since the lowest states are too close to rank with confidence.", "The gap depends on the order: in r²SCAN+U and on the same k-points, another state, with opposed spins and no net moment, has a gap that is 0.23 eV wider.", "In our tests on oxides of tetravalent or pentavalent Cr, so narrow a gap in r²SCAN with a U was typically a quarter of HSE06's. So it may be several times too narrow, though the only one that we could set against measurement was too wide."]}, "run_times": {"this_property": ["HSE06 single point with band energies (12 atoms, 84 k-points, bands at 5 k-points, spin-polarised): 40 s on 16 vCPUs (Intel Xeon).", "r²SCAN+U single point with independent-particle optics (12 atoms, 448 k-points, 72 bands, k·p interpolation between the k-points, spin-polarised): 75 s on 16 vCPUs (Intel Xeon).", "r²SCAN+U single point with independent-particle optics (12 atoms, 448 k-points, 1 k-point for the optics, 20 empty bands, spin-polarised): 43 s on 16 vCPUs (Intel Xeon).", "Together these used 42 vCPU-minutes."]}}